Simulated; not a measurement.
{"formula": "KAsO3", "space_group": "P-1", "property": "effective masses", "method": {"name": "r²SCAN without spin–orbit coupling or phonons, as the bare bands' conductivity masses, averaged over each edge's carriers at 300 K", "program": "The DFT code and BoltzTraP2 26.3.1", "known_error": "We have no test on bands as narrow as its holes', whose masses depend strongly on the functional, and whose real carriers often hop as small polarons, while in our tests the electrons' masses of 12 semiconductors were 8% off HSE06's."}, "notes": ["A carrier's mass is the harmonic mean over directions.", "The distance to the next band is the least at one k-point, among the states within 0.1 eV of the edge.", "Values are capped at 50 mₑ. A heavier mass is only rough, and the interpolation's noise can make it far too light.", "The remaining notes are on the crystal's structure and ground state.", "The gap in r²SCAN is typically 20 to 30% too narrow, by our tests."], "structure": {"cell": {"a": 7.573, "b": 7.579, "c": 10.32, "alpha": 85.41, "beta": 68.82, "gamma": 73.01}, "sites": [["K", "2i", 0.09, 0.3974, 0.1609], ["K", "2i", 0.2453, 0.2618, 0.4985], ["K", "2i", 0.2704, 0.9496, 0.837], ["As", "2i", 0.1686, 0.8602, 0.206], ["As", "2i", 0.2697, 0.7632, 0.4765], ["As", "2i", 0.4749, 0.4795, 0.7984], ["O", "2i", -0.0012, 0.251, 0.7566], ["O", "2i", 0.1142, 0.6407, 0.5442], ["O", "2i", 0.1443, 0.0412, 0.1092], ["O", "2i", 0.1921, 0.9267, 0.3588], ["O", "2i", 0.2406, 0.5399, 0.8942], ["O", "2i", 0.3325, 0.8799, 0.5709], ["O", "2i", 0.4035, 0.365, 0.2374], ["O", "2i", 0.4099, 0.7136, 0.122], ["O", "2i", 0.5013, 0.3733, 0.6419]], "relaxed_in": "r²SCAN", "starting_structure": "a calculated one from the Materials Project"}, "values": {"electron_mass_mₑ": 0.64, "electron_masses_by_direction_mₑ": {"at 26° from [1−10]": 0.6, "at 13° from c": 0.61, "at 18° from [110]": 0.73}, "electron_density_of_states_mass_mₑ": 0.63, "effective_density_of_conduction_states_at_300_K_per_cm3": 1.2e+19, "conduction_bottom_at": "Γ", "distance_to_the_next_conduction_band_eV": 0.96, "hole_mass_mₑ": 17, "hole_masses_by_direction_mₑ": {"along [110]": 6.9, "at 4° from [1−10]": 44, "at 4° from the normal to the ab plane": "over 50"}, "hole_density_of_states_mass_mₑ": 16, "effective_density_of_valence_states_at_300_K_per_cm3": 1.6e+21, "valence_top_at": "Γ", "distance_to_the_next_valence_band_eV": 0.0}, "ground_state": {"method": "r²SCAN", "program": "dft", "energy_above_hull_meV_per_atom": 0, "magnetic_order": "none"}, "notes_on_the_results": {"notes": ["Holes, whose edge lies at Γ: 6.92 mₑ along [110], 43.7 at 4° from [1−10] and 110 at 4° from the normal to the ab plane, with a harmonic mean of 17.0. Their density-of-states mass, with all bands and valleys, is 15.9 mₑ. At the edge's own wavevector, the next band lies 0.05 eV lower. Among the states within 0.1 eV of the edge, that vertical distance falls to zero."]}, "run_times": {"this_property": ["r²SCAN single point with band energies, 6 runs (30 atoms, 18 k-points): from 8 s (bands at 1 k-point) to 2.1 min (bands at 320 k-points) on 16 vCPUs, summing to 4.8 min.", "BoltzTraP2, band interpolation and Boltzmann transport (30 atoms, 13 bands, 568 irreducible k-points): 8 s on 4 vCPUs (AMD EPYC).", "Together these used 78 vCPU-minutes."]}}